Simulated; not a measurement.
{"formula": "Fr2AgScBr6", "space_group": "Fm-3m", "property": "relaxed structure and formation energy", "method": {"name": "r²SCAN+rVV10", "program": "dft", "known_error": "On compounds with a large volume per atom in our tests, it missed measured formation enthalpies by 0.06 eV per atom and volumes by 1.7% on average."}, "notes": ["A learned potential took the relaxation's first steps, and DFT finished it. No distortion of lower symmetry was looked for, except any that an order of spins or orbitals brings, so the crystal may be unstable against one.", "The values with spin–orbit coupling rest on a further run, with no atom moved. All the others leave it out.", "The hull is built from a list of measured and predicted phases of these elements, in the same method. Most of those were relaxed by a learned potential and then loosely by DFT, which in a few left the potential's cell as it was.", "Our list of phases has no other structure of this formula, so none was compared.", "Nearly all the compounds of Fr from which the hull is built are copies of like elements' compounds, so a missing competing phase is likelier than usual.", "Francium has no stable isotope, so this crystal is radioactive.", "r²SCAN+rVV10 puts Cu's and Ag's filled d levels too high, so such a compound's gap is typically 1 to 2 eV too narrow, and can close."], "structure": {"cell": {"a": 10.96}, "sites": [["Fr", "8c", 0.25, 0.25, 0.25], ["Ag", "4a", 0, 0, 0], ["Sc", "4b", 0.5, 0.5, 0.5], ["Br", "24e", 0.2583, 0, 0]], "relaxed_in": "r²SCAN+rVV10", "before_relaxation": {"source": "a guess, made by putting other elements into another crystal's structure, with its cell estimated from like compounds, by learned potentials and a fit to DFT's volumes", "space_group": "Fm-3m", "cell": {"a": 11.13}, "sites": [["Fr", "8c", 0.25, 0.25, 0.25], ["Ag", "4a", 0, 0, 0], ["Sc", "4b", 0.5, 0.5, 0.5], ["Br", "24e", 0.2588, 0, 0]]}}, "values": {"formation_energy_eV_per_atom": -1.735, "energy_above_hull_meV_per_atom": 0, "band_gap_eV": 3.19, "gap_is_direct": false, "least_direct_gap_eV": 3.23, "density_g_per_cm3": 5.44, "volume_Å3_per_atom": 32.91, "magnetic_order": "none", "formation_energy_with_spin_orbit_eV_per_atom": -1.731, "band_gap_with_spin_orbit_eV": 3.09, "least_direct_gap_with_spin_orbit_eV": 3.13, "dimensions_of_bonding": 3, "is_polar": false, "nearest_neighbours_Å": {"Sc–Br": 2.65, "Ag–Br": 2.83, "Fr–Br": 3.88}, "neighbours": {"Fr": "12 Br at 3.88 Å [FrBr₁₂ cuboctahedron]", "Ag": "6 Br at 2.83 Å [AgBr₆ octahedron]", "Sc": "6 Br at 2.65 Å [ScBr₆ octahedron]", "Br": "1 Sc at 2.65 Å, 1 Ag at 2.83 Å (Sc–Br–Ag 180°) and 4 Fr at 3.88 Å"}, "lowest_mixture_of_other_formulas": [{"formula": "Fr3Sc2Br9", "space_group": "P6_3/mmc", "share_of_atoms": 0.7, "formation_energy_eV_per_atom": -2.058, "structure_is_by_analogy": true}, {"formula": "FrAgBr2", "space_group": "Cmcm", "share_of_atoms": 0.2, "formation_energy_eV_per_atom": -1.225, "structure_is_by_analogy": true}, {"formula": "AgBr", "space_group": "Fm-3m", "share_of_atoms": 0.1, "formation_energy_eV_per_atom": -0.436, "structure_is_from": "the Materials Project"}], "energy_above_that_mixture_meV_per_atom": -5}, "notes_on_the_results": {"notes": ["Through its 6 Br, Ag shares corners with 6 Sc. Through its 6 Br, Sc shares corners with 6 Ag. That count leaves out Fr.", "The formation energy is relative to bcc Fr (a calculated form, as the solid has never been made), fcc Ag, hcp Sc (ferromagnetic in r²SCAN+rVV10, unlike the real metal; the moments lower that metal by about 40 meV per Sc atom) and solid Br₂.", "The relaxed crystal is itself among the listed phases, one built by analogy with a form of Cs₂AgScBr₆.", "No moments survive from a start with parallel spins.", "The band gap is indirect, from L to X. The least direct gap lies at L."]}, "run_times": {"relaxation_and_ground_state": ["The learned potential PET-MAD, first guess at the structure, which DFT may not use (10 atoms): 13 s on 4 vCPUs (AMD EPYC).", "r²SCAN+rVV10 single point, 3 runs (10 atoms): from 20 s (3×3×3 k-mesh) to 51 s (3×3×3 k-mesh, spin-polarised) on 4 vCPUs (Intel Xeon), summing to 98 s.", "r²SCAN+rVV10 relaxation (10 atoms, 3×3×3 k-mesh, 5 steps): 88 s on 4 vCPUs (Intel Xeon).", "r²SCAN+rVV10 single point with band energies, 2 runs (10 atoms, 3×3×3 k-mesh): 22 s (bands at 6 k-points) and 32 s (bands at 22 k-points) on 4 vCPUs (Intel Xeon).", "r²SCAN+rVV10+SOC single point with band energies (10 atoms, 3×3×3 k-mesh, bands at 8 k-points): 49 s on 16 vCPUs (Intel Xeon).", "Together these used 30 vCPU-minutes."]}}